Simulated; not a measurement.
{"formula": "C16H11F3O", "space_group": "P-1", "property": "refractive index and optical absorption", "method": {"name": "r²SCAN+rVV10 by independent particles, moved to HSE06's gap, without excitons, local fields, phonons or spin–orbit coupling", "program": "dft", "known_error": "In our tests on three crystals of molecules or rare-gas atoms the refractive index was 6 to 9% too high, partly because their relaxed cells are denser than the measured ones."}, "notes": ["Local fields, which are strong in a molecule or a molecular ion, would lower the index most along its bonds, and can halve the birefringence, though they hardly changed a carbonate's.", "The onsets rest on HSE06's gap, which is too narrow in such crystals, and leave out excitons, which lower a real edge and so take back much of that error, or reverse it. In our two tests, that gap lay 0.3 and 0.4 eV above the measured edge of absorption.", "Coordinates of k are in the reciprocal axes of the conventional cell.", "The remaining notes are on the crystal's structure and ground state.", "In a crystal of molecules, the gap in r²SCAN+rVV10 was typically 35 to 45% narrower than by G₀W₀ in our tests."], "values": {"refractive_index_at_long_wavelengths": 1.83, "electronic_permittivity": 3.34, "refractive_index_at_589_nm": 1.92, "refractive_index_at_589_nm_by_polarisation": {"nearly perpendicular to the ac plane": 1.57, "at 16° from a": 1.89, "at 22° from c": 2.24}, "birefringence_at_long_wavelengths": 0.529, "birefringence_at_589_nm": 0.678, "abbe_number": 10, "onset_of_direct_absorption_at_1_per_μm_eV": 3.36, "onset_above_band_gap_eV": 0.0, "onset_of_direct_absorption_at_10_per_μm_eV": 3.37, "direct_absorption_at_589_nm_per_μm": 0, "efficiency_of_an_ideal_solar_cell_0.5_μm_thick_by_direct_absorption_percent": 1.9}, "structure": {"cell": {"a": 5.79, "b": 7.07, "c": 14.706, "alpha": 95.9, "beta": 94.68, "gamma": 92.54}, "sites": [["C", "2i", 0.0319, 0.1224, 0.1726], ["C", "2i", 0.0889, 0.8079, 0.6486], ["C", "2i", 0.1216, 0.1134, 0.3355], ["C", "2i", 0.1799, 0.0789, 0.2454], ["C", "2i", 0.1627, 0.7704, 0.5536], ["C", "2i", 0.1827, 0.8007, 0.8117], ["C", "2i", 0.2159, 0.5939, 0.2467], ["C", "2i", 0.2406, 0.7668, 0.7211], ["C", "2i", 0.2482, 0.6238, 0.1565], ["C", "2i", 0.317, 0.7569, 0.974], ["C", "2i", 0.354, 0.2687, 0.7961], ["C", "2i", 0.3506, 0.7599, 0.8847], ["C", "2i", 0.3954, 0.6365, 0.3155], ["C", "2i", 0.3889, 0.2939, 0.706], ["C", "2i", 0.4648, 0.6927, 0.1345], ["C", "2i", 0.4864, 0.2762, 0.9606], ["H", "2i", 0.0813, 0.0956, 0.1031], ["H", "2i", 0.0494, 0.5378, 0.2635], ["H", "2i", 0.1064, 0.5903, 0.1036], ["H", "2i", 0.148, 0.7777, 0.9991], ["H", "2i", 0.238, 0.0784, 0.3921], ["H", "2i", 0.1872, 0.2168, 0.8144], ["H", "2i", 0.2486, 0.2612, 0.6525], ["H", "2i", 0.3423, 0.0152, 0.2326], ["H", "2i", 0.3685, 0.6138, 0.3857], ["H", "2i", 0.4047, 0.706, 0.708], ["H", "2i", 0.4775, 0.272, 0.1353], ["O", "2i", 0.2853, 0.2747, 0.9824], ["F", "2i", 0.0084, 0.2116, 0.5119], ["F", "2i", 0.2393, 0.593, 0.5376], ["F", "2i", 0.3408, 0.8912, 0.5387]], "relaxed_in": "r²SCAN+rVV10", "starting_structure": "a measured one from the Crystallography Open Database"}, "ground_state": {"method": "r²SCAN+rVV10", "program": "dft", "energy_above_hull_meV_per_atom": 227, "magnetic_order": "none"}, "notes_on_the_results": {"notes": ["Every transition is moved up by 0.75 eV, which makes the least direct gap 3.36 eV, as in HSE06. That is also its band gap, to within 0.02 eV.", "The transition across r²SCAN+rVV10's least direct gap, at a point near k = (0.29, −0.39, 0.19), is weak: its Kane energy 2|p|²/m is 0.03 eV, as a mean over polarisations. The first transition at that point whose mean Kane energy is 1 eV or more lies 0.40 eV higher. But absorption is strong just above that gap, so the transition across the least direct gap doesn't describe the edge.", "Some polarisation reaches 1 per μm at 3.36 eV, and at 3.99 eV all of them do, a spread of 0.63 eV. The first polarisation lies at 32° from c and the last nearly perpendicular to the ac plane, 78° apart.", "Up to 10 eV, the mean ε₂, smoothed by 0.1 eV, has peaks of 6.0 at 3.8 eV, 3.7 at 5.7 eV, 3.6 at 6.2 eV and 1.8 at 6.9 eV.", "The remaining notes are on the crystal's structure and ground state.", "Its volume ends 5% smaller than in the measured structure from which it began. The calculation leaves out thermal and zero-point expansion."]}, "run_times": {"this_property": ["HSE06 single point with band energies (62 atoms, 24 k-points, bands at 6 k-points): 70 s on 32 vCPUs (Intel Xeon).", "r²SCAN+rVV10 single point with independent-particle optics (62 atoms, 32 k-points, 249 bands, k·p interpolation between the k-points): 81 s on 16 vCPUs (Intel Xeon).", "r²SCAN+rVV10 single point with independent-particle optics (62 atoms, 32 k-points, 1 k-point for the optics, 86 empty bands): 28 s on 16 vCPUs (Intel Xeon).", "Together these used 66 vCPU-minutes."]}}